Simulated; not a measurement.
{"formula": "K2Ta2O3F6", "space_group": "Pnma", "property": "orbital make-up of the electronic states", "method": {"name": "r²SCAN, with Löwdin's projections of the states", "program": "our DFT code", "known_error": "In our tests on 61 crystals, our DFT code and VASP agreed within 0.05 eV on a centre and 1 point on a share nine times in ten, but another choice of orbitals often changes a share by 10 to 60% of itself, and typically moves a centre by 0.1 eV, or by 0.3 for an early metal's d and 0.7 for a metal's p."}, "notes": ["Our DFT code projects the states on free atoms' orbitals, made orthogonal by Löwdin's method, and our own script averages over energy, so counts and shares are approximate.", "A shell's centre is the mean energy of the middle 80% of its filled states, over all its element's atoms, and its marks are the means around their 10% and 90% points. Its count includes its share of the bonds, so a formally empty shell has one too.", "What a shell has below the lowest energy that is counted, as in the 2s bands of N, O and F, is left out, so its count can be short.", "Energies are from the valence-band top, and states are counted down to −12 eV, or −17 for K 3p. A shell may have gaps between its marks, so its centre is a mean and needn't be a level. Weight in a distant band can pull a mark far out, and the centre too.", "The shares of the highest filled and the lowest empty state are means over any states that are degenerate with them. Those within 0.3 eV can differ, since a flatter band nearby can outweigh that state.", "The rest of the states lies in shells that aren't named, such as most elements' outer s, or in no orbital, as between the atoms. Most metals' empty p shells aren't projected on, so their neighbours' counts and shares take in part of that weight.", "These states are calculated without spin–orbit coupling, which would split Ta 5d.", "The remaining notes are on the crystal's structure and ground state.", "In a wide-gap oxide of Ti, V, Nb, Ta, Mo or W, the gap in r²SCAN is typically 0 to 15% below the measured edge of absorption, by our tests.", "With spin–orbit coupling a gap in r²SCAN is usually too narrow, so it needn't be nearer the real one than the gap without."], "caution": "The crystal's structure or ground state is in some doubt; see the notes after the results.", "values": {"filled_shells": {"K 3p": {"electrons_per_atom": 6.0, "centre_eV": -10.34, "lower_mark_eV": -10.6, "upper_mark_eV": -10.1}, "Ta 5d": {"electrons_per_atom": 2.2, "centre_eV": -3.65, "lower_mark_eV": -4.8, "upper_mark_eV": -1.7}, "O 2p": {"electrons_per_atom": 4.9, "centre_eV": -1.92, "lower_mark_eV": -4.5, "upper_mark_eV": -0.2}, "F 2p": {"electrons_per_atom": 5.6, "centre_eV": -2.52, "lower_mark_eV": -4.0, "upper_mark_eV": -1.4}}, "shares_within_0.3_eV_of_the_valence_band_top_percent": {"O 2p": 88, "F 2p": 10, "Ta 5d": 1, "the rest": 1}, "shares_within_0.3_eV_of_the_conduction_band_bottom_percent": {"Ta 5d": 85, "F 2p": 11, "O 2p": 1, "the rest": 3}, "shares_of_the_highest_filled_state_percent": {"O 2p": 93, "F 2p": 6, "the rest": 1}, "shares_of_the_lowest_empty_state_percent": {"Ta 5d": 85, "F 2p": 11, "O 2p": 1, "the rest": 4}}, "structure": {"cell": {"a": 10.192, "b": 5.598, "c": 14.405}, "sites": [["K", "4c", 0.0615, 0.25, 0.0985], ["K", "4c", 0.2551, 0.25, 0.7906], ["Ta", "4c", 0.2198, 0.25, 0.5081], ["Ta", "4c", 0.4348, 0.25, 0.1507], ["O", "4c", 0.1063, 0.25, 0.4025], ["O", "8d", 0.1337, -0.0011, 0.573], ["F", "4c", 0.2655, 0.25, 0.2187], ["F", "4c", 0.3573, 0.25, 0.6051], ["F", "8d", 0.0132, 0.5124, 0.7436], ["F", "8d", 0.1634, 0.5142, 0.9471]], "relaxed_in": "r²SCAN", "starting_structure": "a measured one from the Crystallography Open Database"}, "ground_state": {"method": "r²SCAN", "program": "our DFT code", "energy_above_hull_meV_per_atom": 0, "magnetic_order": "none"}, "notes_on_the_results": {"notes": ["The highest energy at which K 3p holds most of the states is −10.06 eV, and the next band begins 5.15 eV above that.", "The remaining notes are on the crystal's structure and ground state.", "The ground state's band edges weren't searched for again with spin–orbit coupling, so its gap with that may be too wide."]}, "run_times": {"this_property": ["Our DFT code, r²SCAN single point with density of states (52 atoms, 45 k-points, 240-point k-mesh for the density of states): 2.8 min on 16 vCPUs (AMD EPYC)."]}}